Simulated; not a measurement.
{"formula": "Pd5Pt2Au2", "space_group": "P-1", "property": "magnetic ground state among collinear orders", "method": {"name": "r²SCAN", "program": "dft", "known_error": "On metals with no moment on V to Ni or in an f shell in our tests, it told rightly whether a magnet has a net moment or is an antiferromagnet in 4 of 7, gave moments to 7 of 18 that have no magnetic order, and made weak magnets' moments several times too large. Its competing phases and elements may have used any of our builds. Put on one zero, their energies agreed within 0.13 meV per atom in nine of ten, but about one magnetic run in fifty ended in another state."}, "notes": ["The moments are spins alone, and a site's is that within a sphere whose radius is about 0.4 of its atom's shortest bond.", "A label such as Pd1 counts that element's sites, in the structure's order.", "The values with spin–orbit coupling rest on a further run, with no atom moved and the spins started along c. All the others leave it out."], "caution": "Some of these results are doubtful; see the notes after them.", "structure": {"cell": {"a": 4.838, "b": 4.86, "c": 6.276, "alpha": 75.07, "beta": 82.83, "gamma": 80.43}, "sites": [["Pd", "1a", 0, 0, 0], ["Pd", "2i", 0.1115, 0.5504, 0.7745], ["Pd", "2i", 0.2199, 0.1117, 0.5558], ["Pt", "2i", 0.33, 0.6661, 0.3404], ["Au", "2i", 0.443, 0.2228, 0.1133]], "relaxed_in": "r²SCAN", "starting_structure": "a calculated one from the Alexandria database"}, "values": {"magnetic_order": "ferromagnetic", "kind_of_order_is_decided_in_this_method": false, "net_moment_μB_per_formula_unit": 2.05, "magnetisation_T": 0.17, "site_moments_μB": {"Pd1": 0.22, "Pd2": 0.28, "Pd3": 0.29, "Pt": 0.34, "Au": 0.04}, "spin_polarisation_at_fermi_level_percent": -42, "with_spin_orbit": {"sizes_of_spin_moments_μB": {"Pd": 0.0, "Pt": 0.0}, "net_spin_moment_μB_per_formula_unit": 0.0}, "without_it_on_the_same_k_points": {"sizes_of_spin_moments_μB": {"Pd": 0.27, "Pt": 0.34}, "net_spin_moment_μB_per_formula_unit": 2.04}, "list_of_orders": [{"order": "parallel spins", "energy_meV_per_magnetic_atom": 0}, {"order": "no moments", "energy_meV_per_magnetic_atom": 2.7}]}, "ground_state": {"method": "r²SCAN", "program": "dft", "energy_above_hull_meV_per_atom": 51}, "notes_on_the_results": {"notes": ["By their coarse meshes of k-points, the list's energies can be several meV off.", "The polarisation is averaged over about 0.1 eV, and is negative since it favours the minority spin.", "The magnetic order is undecided, since the lowest states are too close to rank with confidence. One of them has no moments, and the values are for another. DFT often gives a metal weak moments that the real one lacks, so this one's may not be real.", "This is the lowest state found from ten collinear starts. The list's distances and energies, per Pd or Pt atom, are from rougher runs with fewer k-points, on the structure relaxed from parallel spins. With the two compared states relaxed and with the full k-points, the best other state lies 2.2 meV per Pd or Pt atom higher.", "Its states at the Fermi level have no value with spin–orbit coupling, since the ground state and the further runs with it and without it don't all have the same net moment, which may or may not be the coupling's doing.", "The moments vanish in a run with spin–orbit coupling, so the magnetic order that is given may exist only without it."]}}